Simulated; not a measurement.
{"formula": "ZrNbTe4", "space_group": "C2/m", "property": "Bader charges", "method": {"name": "r²SCAN+rVV10, with Bader's analysis of the density", "program": "our DFT code", "known_error": "In our tests on over 100 crystals, our DFT code's and VASP's mean charges of an element differed by 0.01 e in the median, and by about 0.3 e at most, in perchlorates, where our DFT code's match a calculation with all the electrons."}, "notes": ["Sites are numbered by element in the order of the structure's list, and are given only where an element's atoms differ by 0.05 e or more.", "A Bader charge is not an oxidation state: in a salt it's usually smaller, and in an alloy it also counts how the atoms share the space.", "Our own script averages the atoms' charges, and gives any maximum of the density on a bond between two like atoms of a non-metal or metalloid to those atoms.", "Electrons between the atoms, as in an electride, count as an atom's unless the density has a maximum there.", "The values leave out spin–orbit coupling."], "structure": {"cell": {"a": 15.107, "b": 3.826, "c": 6.633, "beta": 115.82}, "sites": [["Zr", "2a", 0, 0, 0], ["Nb", "2d", 0, 0.5, 0.5], ["Te", "4i", 0.1315, 0, 0.791], ["Te", "4i", 0.3665, 0, 0.6943]], "relaxed_in": "r²SCAN+rVV10", "starting_structure": "a calculated one, made by putting other elements into a structure from the Materials Project or the Crystallography Open Database and relaxing it with the learned potential PET-OMat"}, "values": {"mean_charges_e": {"Zr": 1.67, "Nb": 1.28, "Te": -0.74}, "charges_of_unlike_sites_e": {"Te1": -0.7, "Te2": -0.78}, "mean_basin_volumes_Å3": {"Zr": 14.8, "Nb": 15.9, "Te": 35.5}}, "ground_state": {"method": "r²SCAN+rVV10", "program": "our DFT code", "energy_above_hull_meV_per_atom": 47, "magnetic_order": "none"}, "run_times": {"this_property": ["Our DFT code, r²SCAN+rVV10 single point with Bader charges (6 atoms, 512 k-points): 16 s on 16 vCPUs (AMD EPYC)."]}}